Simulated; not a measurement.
{"formula": "Ba2Pd6AsP", "space_group": "R-3m", "property": "relaxed structure and formation energy", "method": {"name": "r²SCAN", "program": "dft", "known_error": "On compounds other than oxides and halides in our tests, it missed measured formation enthalpies by 0.06 eV per atom and volumes by 1.6% on average. Its competing phases and elements may have used any of our builds. Put on one zero, their energies agreed within 0.13 meV per atom in nine of ten, but about one magnetic run in fifty ended in another state."}, "notes": ["A learned potential took the relaxation's first steps, and DFT finished it. No distortion of lower symmetry was looked for, except any that an order of spins or orbitals brings, so the crystal may be unstable against one.", "The hull is built from a list of measured and predicted phases of these elements, in the same method. Most of those were relaxed by a learned potential and then loosely by DFT, which in a few left the potential's cell as it was.", "In our tests the cohesive energies of 22 transition metals missed by 0.4 eV per atom on average, and a compound carries its elements' errors in proportion.", "The states at the Fermi level are averaged over about 0.1 eV.", "Our list of phases has no other structure of this formula, so none was compared."], "structure": {"cell": {"a": 6.54, "c": 17.012}, "sites": [["Ba", "6c", 0, 0, 0.2828], ["Pd", "18h", 0.1442, 0.8558, 0.1115], ["As", "3a", 0, 0, 0], ["P", "3b", 0, 0, 0.5]], "relaxed_in": "r²SCAN", "before_relaxation": {"source": "a calculated one from the Alexandria database", "space_group": "R-3m", "cell": {"a": 6.587, "c": 17.207}, "sites": [["Ba", "6c", 0, 0, 0.2821], ["Pd", "18h", 0.1449, 0.8551, 0.1108], ["As", "3a", 0, 0, 0], ["P", "3b", 0, 0, 0.5]]}}, "values": {"formation_energy_eV_per_atom": -0.775, "energy_above_hull_meV_per_atom": 28, "cohesive_energy_eV_per_atom": 4.27, "band_gap_eV": 0.0, "states_at_fermi_level_per_eV_per_atom": 0.5, "unenhanced_sommerfeld_coefficient_mJ_per_K2_per_mol_of_atoms": 1.18, "density_g_per_cm3": 8.06, "volume_Å3_per_atom": 21.01, "magnetic_order": "none", "dimensions_of_bonding": 3, "is_polar": false, "nearest_neighbours_Å": {"Pd–P": 2.34, "Pd–As": 2.5, "Ba–Pd": 3.34}, "neighbours": {"Ba": "12 Pd (3 at 3.34, 6 at 3.44 and 3 at 3.49 Å), 1 P at 3.69 Å and 3 Ba at 4.15 Å [3 more P at 4.26 Å]", "Pd": "1 P at 2.34 Å, 1 As at 2.50 Å (P–Pd–As 154°), 4 Pd (2 at 2.83 and 2 at 2.85 Å) and 4 Ba (1 at 3.34, 2 at 3.44 and 1 at 3.49 Å)", "As": "6 Pd at 2.50 Å", "P": "6 Pd at 2.34 Å and 2 Ba at 3.69 Å [distorted PPd₆Ba₂ cube]"}, "shortest_distances_of_other_pairs_Å": {"Ba–As": 3.87}, "lowest_mixture_of_other_formulas": [{"formula": "BaPd3As", "space_group": "I4_1md", "share_of_atoms": 0.5, "formation_energy_eV_per_atom": -0.769, "structure_is_by_analogy": true}, {"formula": "BaPd3P", "space_group": "I4_1md", "share_of_atoms": 0.5, "formation_energy_eV_per_atom": -0.837, "structure_is_from": "OQMD"}], "energy_above_that_mixture_meV_per_atom": 28}, "notes_on_the_results": {"notes": ["The formation energy is relative to bcc Ba, fcc Pd (ferromagnetic in r²SCAN, unlike the real metal; the moments lower that metal by about 10 meV per Pd atom), black As (not its usual form) and black P (measured enthalpies usually start from red P or else from white P, which lies higher).", "The relaxed crystal is itself among the listed phases, one from Alexandria.", "No lower state came from starting with parallel spins."]}, "run_times": {"relaxation_and_ground_state": ["The learned potential PET-MAD, first guess at the structure, which DFT may not use (10 atoms): 18 s on 4 vCPUs (AMD EPYC).", "r²SCAN single point, 5 runs (10 atoms): from 14 s to 26 s (both of those: 196 k-points, spin-polarised, light settings) on 4 vCPUs (AMD EPYC), summing to 96 s.", "r²SCAN relaxation (10 atoms, 6×6×6 k-mesh, 4 steps): 11 s on 16 vCPUs (AMD EPYC).", "r²SCAN single point with band energies (10 atoms, 6×6×6 k-mesh, bands at 111 k-points): 12 s on 16 vCPUs (AMD EPYC).", "Together these used 14 vCPU-minutes."]}}